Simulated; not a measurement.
{"formula": "ZrPdZn4", "space_group": "P6/mmm", "property": "electric field gradients and quadrupole couplings", "method": {"name": "r²SCAN", "program": "our DFT code", "known_error": "In our tests on 74 crystals, 83 quadrupole couplings of various elements lay typically 10% from the measured ones, and within 25% four times in five, though small ones can be far off."}, "notes": ["The gradients are for atoms at rest. Vzz is the tensor's principal value of largest size. A coupling is the size of eQVzz/h, for the isotope's tabulated quadrupole moment Q (Stone, IAEA, INDC(NDS)-0833, 2021).", "The gradient at Pd is what is left of large parts that cancel. In our repeats of gradients over 0.3 × 10²¹ V/m² that passed our other checks, our DFT code's and VASP's sizes differed by over a quarter at 3 of 36 sites of Pd and 12 of 55 of Pt."], "caution": "Some of these results are doubtful; see the notes after them.", "structure": {"cell": {"a": 4.27, "c": 5.855}, "sites": [["Zr", "1a", 0, 0, 0], ["Pd", "1b", 0, 0, 0.5], ["Zn", "4h", "1/3", "2/3", 0.269]], "relaxed_in": "r²SCAN", "starting_structure": "a calculated one from the Alexandria database"}, "values": {"sites": {"Zr": {"Vzz_1e21_V_per_m2": -9.49, "asymmetry": 0.0, "isotope": "91Zr", "quadrupole_coupling_size_MHz": 40.4, "highest_NQR_line_MHz": 12.1}, "Pd": {"Vzz_1e21_V_per_m2": -3.23, "asymmetry": 0.0, "isotope": "105Pd", "quadrupole_coupling_size_MHz": 51.6, "highest_NQR_line_MHz": 15.5}, "Zn": {"Vzz_1e21_V_per_m2": 4.75, "asymmetry": 0.0, "Vzz_axis": "along c (towards a neighbouring Zn)", "isotope": "67Zn", "quadrupole_coupling_size_MHz": 14.0, "highest_NQR_line_MHz": 4.2}}}, "ground_state": {"method": "r²SCAN", "program": "our DFT code", "energy_above_hull_meV_per_atom": 26, "magnetic_order": "none"}, "notes_on_the_results": {"notes": ["At Zr and Pd, a coarser mesh of k-points may change the gradient by up to a quarter, or by 0.04 × 10²¹ V/m² where it is small."]}, "run_times": {"this_property": ["Our DFT code, r²SCAN single point with electric field gradients, 2 runs (6 atoms): 12 s (2,475 k-points) and 23 s (5,054 k-points) on 4 vCPUs (AMD EPYC)."]}}